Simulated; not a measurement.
{"material": "Au(111) on V₂O₅(001) (shcherbinaite structure)", "family": "metal films on oxides and halides", "design": {"metal": "Au(111)", "substrate": "V2O5(001)"}, "interface": "Au(111) on V₂O₅(001) (shcherbinaite structure)", "metal_structure": "fcc", "model": "A clean film on a clean face, at 0 K. It is strained to a common cell with at least six of its atoms to a layer, and never to a smaller one or a multiple of that, even where the two lattices match, so it usually meets the face at many different sites. The work of adhesion is the work to part them, or twice the metal's surface energy if that is less. The contact angle follows from it by the Young–Dupré equation.", "method": "r²SCAN+rVV10 with PAW at 450 eV, in the DFT code. The learned potential PET-MAD searched for the face's reconstruction and the film's placing, and DFT relaxed the lowest that it found, with the ceramic's lower half held and the film's outer layers rigid. There is no dipole correction. Each material's crystal and surface energy, and an insulator's band edges, were calculated once beforehand, and aren't among this design's timed runs.", "check_against_measurements": {"summary": "The work of adhesion was compared with published wetting, mostly read at second hand (Harding 1970, Ogino 1973, Li 1992, Gladkikh 2015, and others). Nearly all is of liquid drops, whose works were divided by 0.78, the median ratio of the liquids' measured tensions to the calculated surface energies. On 46 pairs, changes were 0.73 J/m² off, against 0.84 for predicting none, but changes of substrate alone were no better than predicting none, and Fe, Co and Ni on silica came out about 1 J/m² too low. So the least change is supported only for a change of metal. A single contact angle, fitted to all pairs, does better, at 0.60. Pairs that reacted in the laboratory were left out, though some are allowed here, such as Ti on MgO. The angle was not scored, and the height and the barrier are unchecked. Three pairs that were found later, on Y₂O₃ and BaTiO₃, were missed by 0.4 to 0.6 J/m², and leave those figures nearly as they are. Only 16 of the listed crystals were compared, so the rest are unchecked, as are films of Sb, Bi and compounds.", "properties": {"work of adhesion": {"bar": "missed, with an error in a change of 0.73 J/m² where at most 0.45 was allowed, and 73% of signs right where 80% were needed", "least_change_taken_as_resolved": "0.8 J/m²"}}, "failed": {"a work of adhesion's change between two substrates": "an error in a change of 0.68 J/m², against a bar of 0.45 and 0.60 for predicting no change"}}, "known_limit": "The work to part is the strained film's, while the metal's surface energy is the unstrained one. The contact angle, the cap on the work of adhesion and any interface energy therefore mix the two, and may be biased where the strain changes the film's area by over 5%, as it does in this cell. The size of that bias wasn't calculated.", "warnings": ["A barrier below about 1 eV may be no barrier at all, since r²SCAN's Fermi level stops near its own conduction edge, which lies up to 0.8 eV below HSE06's.", "There is no Hubbard U, and no spin unless the metal is a magnet, so electrons that pass to the oxide's cations are poorly described."], "work_of_adhesion_J_per_m2": 0.49, "work_to_part_J_per_m2": 0.49, "work_to_part_before_sides_relax_J_per_m2": 0.59, "work_to_part_by_PET_MAD_J_per_m2": 0.16, "given_back_as_sides_relax_J_per_m2": {"film": 0.02, "ceramic": 0.08}, "contact_angle_degrees": 127, "metal_surface_energy_J_per_m2": 1.22, "ceramic_surface_energy_mean_of_both_faces_J_per_m2": 0.26, "first_layer_above_highest_ceramic_atom_angstrom": 2.12, "first_layer_to_nearest_ceramic_atom": {"Au–O": {"least_angstrom": 2.24, "mean_angstrom": 3.11, "film_atoms": 16, "film_atoms_near_the_least": 6, "near_means_within_angstrom": 0.35}, "Au–V": {"least_angstrom": 3.83, "mean_angstrom": 4.33, "film_atoms": 16, "film_atoms_near_the_least": 6, "near_means_within_angstrom": 0.35}}, "in_the_top_angstrom_of_a_cell_of_the_bare_face": "2 O", "area_angstrom2": 122.6, "film_principal_strains": [0.0424, 0.0097], "angle_as_laid_between_film_shortest_in_plane_bond_and_face_shortest_repeat_degrees": 14.1, "k_mesh": [3, 2, 1], "electron_barrier_with_HSE06_edges_eV": 0.54, "ceramic_HSE06_gap_on_its_mesh_eV": 3.27, "barrier_range_over_the_middle_atoms_eV": 0.24, "barrier_definition": "The bulk's HSE06 conduction edge, lined up on the electrostatic potential at the slab's middle atoms, less the slab's r²SCAN+rVV10 Fermi level. The range is the span of those atoms' line-ups. That span is between single sites of a thin, relaxed slab, and isn't the mean's error. In 173 test designs the innermost atoms alone moved the mean by at most about 0.25 eV.", "bulk_HSE06_and_r2SCAN_edges_seconds_on_16_CPUs": 74, "crystals": ["V₂O₅ is indexed in Pmmn, with a = 3.537 Å, b = 11.553 Å, c = 4.222 Å, as DFT relaxed it. It started from the Crystallography Open Database's entry 2020756, which PET-MAD relaxed first."], "structure_relaxed_by_PET_MAD": {"cell_angstrom": [[-10.611, 0.0, 0.0], [-3.537, -11.553, 0.0], [0.0, 0.0, 28.888]], "elements": ["O", "O", "O", "O", "O", "O", "V", "V", "V", "V", "V", "V", "O", "O", "O", "O", "O", "O", "O", "O", "O", "O", "O", "O", "O", "O", "O", "O", "O", "O", "V", "V", "V", "V", "V", "V", "O", "O", "O", "O", "O", "O", "O", "O", "O", "O", "O", "O", "V", "V", "V", "V", "V", "V", "O", "O", "O", "O", "O", "O", "O", "O", "O", "O", "O", "O", "O", "O", "O", "O", "O", "O", "V", "V", "V", "V", "V", "V", "O", "O", "O", "O", "O", "O", "Au", "Au", "Au", "Au", "Au", "Au", "Au", "Au", "Au", "Au", "Au", "Au", "Au", "Au", "Au", "Au", "Au", "Au", "Au", "Au", "Au", "Au", "Au", "Au", "Au", "Au", "Au", "Au", "Au", "Au", "Au", "Au", "Au", "Au", "Au", "Au", "Au", "Au", "Au", "Au", "Au", "Au", "Au", "Au", "Au", "Au", "Au", "Au", "Au", "Au", "Au", "Au", "Au", "Au", "Au", "Au", "Au", "Au", "Au", "Au", "Au", "Au", "Au", "Au"], "positions_angstrom": [[-8.842, -4.045, 5.5], [-5.305, -4.045, 5.5], [-1.768, -4.045, 5.5], [-8.842, -7.507, 5.501], [-5.305, -7.507, 5.501], [-12.379, -7.507, 5.501], [-8.842, -4.052, 7.059], [-5.305, -4.052, 7.059], [-1.768, -4.052, 7.059], [-8.842, -7.499, 7.06], [-5.305, -7.499, 7.06], [-12.379, -7.499, 7.06], [-8.842, -5.776, 7.499], [-5.305, -5.776, 7.499], [-1.768, -5.776, 7.499], [-10.611, -7.916, 7.532], [-7.074, -7.916, 7.532], [-3.537, -7.916, 7.532], [-10.611, -3.635, 7.531], [-7.074, -3.635, 7.531], [-3.537, -3.635, 7.531], [-8.842, -9.503, 7.565], [-5.305, -9.503, 7.565], [-12.38, -9.503, 7.565], [-8.842, -2.049, 7.565], [-5.305, -2.049, 7.565], [-1.768, -2.049, 7.565], [-10.611, -11.553, 7.566], [-7.074, -11.553, 7.566], [-14.148, -11.553, 7.566], [-10.611, -1.709, 8.079], [-7.074, -1.709, 8.079], [-3.537, -1.709, 8.079], [-10.611, -9.843, 8.079], [-7.074, -9.843, 8.079], [-3.537, -9.843, 8.079], [-10.611, -1.695, 9.652], [-7.074, -1.695, 9.652], [-3.537, -1.695, 9.652], [-10.611, -9.858, 9.652], [-7.074, -9.858, 9.652], [-3.537, -9.858, 9.652], [-8.843, -4.081, 9.777], [-5.306, -4.081, 9.777], [-1.769, -4.081, 9.777], [-8.843, -7.472, 9.777], [-5.306, -7.472, 9.777], [-12.38, -7.472, 9.777], [-8.845, -4.06, 11.344], [-5.31, -4.06, 11.346], [-1.772, -4.061, 11.343], [-8.842, -7.487, 11.344], [-5.304, -7.488, 11.346], [-12.38, -7.487, 11.344], [-8.84, -5.774, 11.861], [-5.303, -5.774, 11.865], [-1.766, -5.774, 11.861], [-10.61, -7.833, 11.88], [-7.075, -7.834, 11.877], [-3.534, -7.837, 11.877], [-10.613, -3.717, 11.877], [-7.078, -3.714, 11.879], [-3.538, -3.716, 11.876], [-8.843, -9.431, 11.901], [-5.303, -9.423, 11.95], [-12.375, -9.434, 11.9], [-8.847, -2.116, 11.903], [-5.309, -2.127, 11.952], [-1.769, -2.12, 11.906], [-7.071, 0.001, 11.947], [-3.538, 0.002, 11.978], [-0.004, 0.002, 11.947], [-10.617, -1.722, 12.357], [-7.088, -1.718, 12.379], [-3.536, -1.725, 12.384], [-10.606, -9.827, 12.355], [-7.077, -9.824, 12.379], [-3.525, -9.832, 12.376], [-10.615, -1.723, 13.958], [-7.136, -1.688, 13.977], [-3.503, -1.738, 13.979], [-10.602, -9.834, 13.956], [-7.111, -9.814, 13.975], [-3.476, -9.863, 13.973], [-5.855, -3.402, 16.383], [-2.998, -2.689, 16.349], [-10.741, -1.931, 16.32], [-7.827, -1.195, 16.334], [-6.747, -6.215, 16.371], [-3.869, -5.522, 16.37], [-11.596, -4.805, 16.37], [-8.724, -4.093, 16.403], [-7.62, -9.06, 16.345], [-4.743, -8.323, 16.386], [-12.474, -7.614, 16.419], [-9.61, -6.91, 16.38], [-4.941, -0.457, 16.411], [-5.639, -11.251, 16.414], [-13.395, -10.529, 16.344], [-10.501, -9.818, 16.324], [-7.502, -2.826, 18.706], [-4.628, -2.127, 18.708], [-1.748, -1.409, 18.673], [-9.492, -0.677, 18.628], [-8.39, -5.732, 18.736], [-5.52, -5.016, 18.727], [-2.642, -4.278, 18.702], [-10.38, -3.536, 18.692], [-9.282, -8.643, 18.668], [-6.415, -7.908, 18.706], [-3.524, -7.177, 18.734], [-11.251, -6.446, 18.738], [-10.169, -11.504, 18.668], [-7.283, -10.779, 18.712], [-4.395, -10.06, 18.708], [-12.136, -9.361, 18.679], [-9.148, -2.353, 21.021], [-6.275, -1.631, 21.021], [-3.401, -0.909, 21.021], [-0.527, -0.187, 21.021], [-10.033, -5.242, 21.021], [-7.159, -4.52, 21.021], [-4.285, -3.798, 21.021], [-1.411, -3.075, 21.021], [-10.917, -8.13, 21.021], [-8.043, -7.408, 21.021], [-5.169, -6.686, 21.021], [-2.295, -5.964, 21.021], [-11.801, -11.018, 21.021], [-8.928, -10.296, 21.021], [-6.054, -9.574, 21.021], [-3.18, -8.852, 21.021], [-5.906, -3.316, 23.388], [-3.032, -2.594, 23.388], [-10.77, -1.872, 23.388], [-7.896, -1.15, 23.388], [-6.79, -6.204, 23.388], [-3.917, -5.482, 23.388], [-11.654, -4.76, 23.388], [-8.78, -4.038, 23.388], [-7.675, -9.093, 23.388], [-4.801, -8.371, 23.388], [-12.538, -7.648, 23.388], [-9.664, -6.926, 23.388], [-5.022, -0.428, 23.388], [-5.685, -11.259, 23.388], [-13.422, -10.537, 23.388], [-10.549, -9.815, 23.388]]}, "structure_relaxed_by_DFT": {"cell_angstrom": [[-10.611, 0.0, 0.0], [-3.537, -11.553, 0.0], [0.0, 0.0, 28.888]], "elements": ["O", "O", "O", "O", "O", "O", "V", "V", "V", "V", "V", "V", "O", "O", "O", "O", "O", "O", "O", "O", "O", "O", "O", "O", "O", "O", "O", "O", "O", "O", "V", "V", "V", "V", "V", "V", "O", "O", "O", "O", "O", "O", "O", "O", "O", "O", "O", "O", "V", "V", "V", "V", "V", "V", "O", "O", "O", "O", "O", "O", "O", "O", "O", "O", "O", "O", "O", "O", "O", "O", "O", "O", "V", "V", "V", "V", "V", "V", "O", "O", "O", "O", "O", "O", "Au", "Au", "Au", "Au", "Au", "Au", "Au", "Au", "Au", "Au", "Au", "Au", "Au", "Au", "Au", "Au", "Au", "Au", "Au", "Au", "Au", "Au", "Au", "Au", "Au", "Au", "Au", "Au", "Au", "Au", "Au", "Au", "Au", "Au", "Au", "Au", "Au", "Au", "Au", "Au", "Au", "Au", "Au", "Au", "Au", "Au", "Au", "Au", "Au", "Au", "Au", "Au", "Au", "Au", "Au", "Au", "Au", "Au", "Au", "Au", "Au", "Au", "Au", "Au"], "positions_angstrom": [[-8.842, -4.045, 5.5], [-5.305, -4.045, 5.5], [-1.768, -4.045, 5.5], [-8.842, -7.507, 5.501], [-5.305, -7.507, 5.501], [-12.379, -7.507, 5.501], [-8.842, -4.052, 7.059], [-5.305, -4.052, 7.059], [-1.768, -4.052, 7.059], [-8.842, -7.499, 7.06], [-5.305, -7.499, 7.06], [-12.379, -7.499, 7.06], [-8.842, -5.776, 7.499], [-5.305, -5.776, 7.499], [-1.768, -5.776, 7.499], [-10.611, -7.916, 7.532], [-7.074, -7.916, 7.532], [-3.537, -7.916, 7.532], [-10.611, -3.635, 7.531], [-7.074, -3.635, 7.531], [-3.537, -3.635, 7.531], [-8.842, -9.503, 7.565], [-5.305, -9.503, 7.565], [-12.38, -9.503, 7.565], [-8.842, -2.049, 7.565], [-5.305, -2.049, 7.565], [-1.768, -2.049, 7.565], [-10.611, -11.553, 7.566], [-7.074, -11.553, 7.566], [-14.148, -11.553, 7.566], [-10.611, -1.709, 8.079], [-7.074, -1.709, 8.079], [-3.537, -1.709, 8.079], [-10.611, -9.843, 8.079], [-7.074, -9.843, 8.079], [-3.537, -9.843, 8.079], [-10.611, -1.695, 9.652], [-7.074, -1.695, 9.652], [-3.537, -1.695, 9.652], [-10.611, -9.858, 9.652], [-7.074, -9.858, 9.652], [-3.537, -9.858, 9.652], [-8.843, -4.081, 9.777], [-5.306, -4.081, 9.777], [-1.769, -4.081, 9.777], [-8.843, -7.472, 9.777], [-5.306, -7.472, 9.777], [-12.38, -7.472, 9.777], [-8.844, -4.071, 11.348], [-5.307, -4.07, 11.35], [-1.77, -4.071, 11.349], [-8.842, -7.489, 11.348], [-5.304, -7.492, 11.35], [-12.379, -7.49, 11.348], [-8.845, -5.78, 11.869], [-5.304, -5.782, 11.867], [-1.768, -5.78, 11.868], [-10.611, -7.839, 11.89], [-7.074, -7.836, 11.893], [-3.532, -7.844, 11.899], [-10.612, -3.721, 11.893], [-7.078, -3.722, 11.9], [-3.538, -3.727, 11.897], [-8.839, -9.457, 11.81], [-5.305, -9.451, 11.856], [-12.376, -9.464, 11.795], [-8.843, -2.103, 11.805], [-5.307, -2.114, 11.863], [-1.775, -2.109, 11.824], [-7.068, -0.013, 11.794], [-3.537, -0.009, 11.86], [-0.008, -0.004, 11.767], [-10.613, -1.711, 12.234], [-7.085, -1.717, 12.271], [-3.535, -1.728, 12.294], [-10.609, -9.852, 12.233], [-7.078, -9.84, 12.28], [-3.524, -9.857, 12.254], [-10.6, -1.608, 13.838], [-7.124, -1.61, 13.877], [-3.51, -1.674, 13.903], [-10.616, -9.932, 13.838], [-7.108, -9.891, 13.887], [-3.477, -9.989, 13.857], [-5.874, -3.422, 16.034], [-3.017, -2.742, 16.023], [-10.782, -1.996, 16.059], [-7.876, -1.208, 16.053], [-6.743, -6.183, 15.949], [-3.879, -5.494, 15.952], [-11.604, -4.815, 15.96], [-8.732, -4.112, 15.997], [-7.591, -8.978, 16.035], [-4.72, -8.246, 16.033], [-12.468, -7.551, 16.015], [-9.604, -6.868, 15.972], [-4.946, -0.449, 16.109], [-5.618, -11.229, 16.115], [-13.366, -10.491, 16.052], [-10.467, -9.753, 16.064], [-7.521, -2.854, 18.319], [-4.652, -2.146, 18.322], [-1.777, -1.414, 18.309], [-9.504, -0.656, 18.275], [-8.365, -5.73, 18.327], [-5.504, -5.032, 18.329], [-2.633, -4.301, 18.31], [-10.378, -3.574, 18.315], [-9.259, -8.596, 18.302], [-6.389, -7.871, 18.32], [-3.493, -7.148, 18.334], [-11.225, -6.438, 18.331], [-10.177, -11.497, 18.306], [-7.292, -10.758, 18.33], [-4.401, -10.02, 18.326], [-12.138, -9.311, 18.304], [-9.154, -2.358, 20.597], [-6.28, -1.636, 20.597], [-3.406, -0.914, 20.597], [-0.533, -0.192, 20.597], [-10.038, -5.246, 20.597], [-7.165, -4.524, 20.597], [-4.291, -3.802, 20.597], [-1.417, -3.08, 20.597], [-10.923, -8.135, 20.597], [-8.049, -7.413, 20.597], [-5.175, -6.691, 20.597], [-2.301, -5.969, 20.597], [-11.807, -11.023, 20.597], [-8.933, -10.301, 20.597], [-6.059, -9.579, 20.597], [-3.185, -8.857, 20.597], [-5.912, -3.321, 22.964], [-3.038, -2.599, 22.964], [-10.775, -1.877, 22.964], [-7.902, -1.155, 22.964], [-6.796, -6.209, 22.964], [-3.922, -5.487, 22.964], [-11.66, -4.765, 22.964], [-8.786, -4.043, 22.964], [-7.68, -9.098, 22.964], [-4.807, -8.376, 22.964], [-12.544, -7.653, 22.964], [-9.67, -6.931, 22.964], [-5.028, -0.433, 22.964], [-5.691, -11.264, 22.964], [-13.428, -10.542, 22.964], [-10.554, -9.82, 22.964]]}, "run_times": ["search of a film's placings with PET-MAD (148 atoms): 85 s on 16 vCPUs (AMD EPYC).", "r²SCAN+rVV10 relaxation of a slab, 5 runs (64 to 148 atoms): 51 to 974 s each on 16 vCPUs (AMD EPYC, Intel Xeon).", "r²SCAN+rVV10 levels of a slab (148 atoms): 188 s on 16 vCPUs (Intel Xeon)."]}